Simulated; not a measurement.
{"formula": "Ca11Al14O32", "space_group": "C2", "property": "point defect", "of": {"defect": "Ca on Al's site", "site": ["Al", "4c", 0.0176, 0.1269, 0.2868]}, "method": {"name": "HSE06 supercell at one k-point, with the atoms held where r²SCAN left them after a search in PBEsol, and corrected for its size", "program": "VASP 6.6.1, with our DFT code for the band gap and the permittivities, and pydefect 0.10.1 for the correction", "known_error": "This sort of defect wasn't checked systematically, but donors' levels deeper than 0.1 eV were 0.3 eV from measured ones on average, and anion vacancies' 0.5 eV; it binds localised holes less deeply than our study in r²SCAN, by up to 2 eV in the widest gaps."}, "notes": ["Only the nearest neighbours are listed, so longer bonds may be left out.", "The remaining notes are on the crystal's structure and ground state.", "The gap in r²SCAN is typically 20 to 30% too narrow, by our tests."], "caution": "Some of these results are doubtful; see the notes after them.", "values": {"host_band_gap_eV": 4.9, "stable_charges": [0, -1], "further_charges_may_be_stable": true, "transition_levels": [{"charges": "0/-1", "above_valence_band_eV": 1.2, "below_conduction_band_eV": 3.7}]}, "structure": {"cell": {"a": 16.972, "b": 11.986, "c": 11.945, "beta": 134.74}, "sites": [["Ca", "2a", 0, 0, 0], ["Ca", "2a", 0, 0.4742, 0], ["Ca", "2b", 0, 0.7275, 0.5], ["Ca", "4c", 0.1124, 0.8637, 0.8609], ["Ca", "4c", 0.1338, 0.3558, 0.3882], ["Ca", "4c", 0.2477, 0.1111, 0.6321], ["Ca", "4c", 0.2499, 0.6098, 0.8871], ["Al", "2a", 0, 0.7359, 0], ["Al", "2b", 0, 0.9886, 0.5], ["Al", "4c", 0.017, 0.5936, 0.2498], ["Al", "4c", 0.0176, 0.1269, 0.2868], ["Al", "4c", 0.1255, 0.3592, 0.8735], ["Al", "4c", 0.2263, 0.8772, 0.2124], ["Al", "4c", 0.2325, 0.8434, 0.7496], ["Al", "4c", 0.2492, 0.6098, 0.6251], ["O", "4c", 0.0325, 0.2602, 0.7382], ["O", "4c", 0.0434, 0.4652, 0.8492], ["O", "4c", 0.0556, 0.6449, 0.1548], ["O", "4c", 0.0622, 0.0582, 0.4525], ["O", "4c", 0.0644, 0.6787, 0.748], ["O", "4c", 0.0683, 0.0458, 0.8844], ["O", "4c", 0.0948, 0.8274, 0.034], ["O", "4c", 0.1008, 0.8968, 0.6555], ["O", "4c", 0.1475, 0.5534, 0.436], ["O", "4c", 0.1497, 0.1633, 0.3613], ["O", "4c", 0.1805, 0.4235, 0.2456], ["O", "4c", 0.1918, 0.0145, 0.2232], ["O", "4c", 0.1926, 0.7106, 0.6571], ["O", "4c", 0.2148, 0.4128, 0.8607], ["O", "4c", 0.2174, 0.3052, 0.0659], ["O", "4c", 0.2189, 0.2957, 0.6302]], "relaxed_in": "r²SCAN", "starting_structure": "a calculated one from the Materials Project"}, "ground_state": {"method": "r²SCAN", "program": "our DFT code", "energy_above_hull_meV_per_atom": 14, "magnetic_order": "none"}, "notes_on_the_results": {"notes": ["Charges from +1 to −1 were calculated, in a supercell of 57 atoms whose images lie 10.4 Å apart. There, at one mean-value k-point, away from Γ, VASP relaxed nine defect structures with PBEsol, and then, with r²SCAN, the best at each charge that the defect held. A relaxation stops, often at its first step in the second functional, once it is predicted to gain under 4 meV more in the first or 8 meV in the second, and that gain is counted. One that runs out of steps may have up to 50 meV left. The size correction (after Kumagai and Oba) uses a static permittivity of 5.8 to 6.3 by axis. Of three sites it is on the one that is lowest at a charge of −1, by 0.74 and 0.90 eV in PBEsol. Its other charges were started only there, and on another site its levels may differ. Of the eight sites that Al has, only three were calculated.", "VASP then ran HSE06 on two of the defect's structures and on the perfect cell, with the atoms held. Those are the states that were stable in r²SCAN or might become so, and the hybrid hasn't tested any other charge. The valence-band top is the perfect cell's highest level, moved by r²SCAN's step from its k-point to the true top, and the gap of 4.9 eV is HSE06's by our DFT code.", "As the Fermi level rises through the gap, the defect's charge goes from 0 to −1. (0/−1) lies 1.20 eV above the valence-band top and 3.70 eV below the conduction-band bottom. No positive state was found to be stable in the gap (but no starting structure put a second hole into the first one's distortion).", "Counting from the valence-band top, the study from r²SCAN's energies, in the same gap, has (0/−1) at 2.14 eV. That study's energy at a charge of 0 isn't plain r²SCAN's, whose self-interaction tends to spread a carrier. The trapped hole's energy is taken from its orbital, as calculated in the same structure without that carrier.", "At a charge of −1, it has 4 O at 2.14 to 2.21 Å, where Al had 4 O at 1.73 to 1.79 Å, and lies 0.4 Å off the site, and 2 O atoms have moved 0.8 Å away from the defect's site. At a charge of 0, with one unpaired electron and 83% of the atoms' spin on one O, it has 4 O at 2.14 to 2.22 Å, where Al had 4 O at 1.73 to 1.79 Å, and lies 0.3 Å off the site, and 2 O atoms have moved 0.8 Å away from the defect's site.", "With self-interaction taken out, the study in r²SCAN traps a hole 2.14 eV from the valence-band top, at a charge of 0. Methods can differ by half an eV or more on such a carrier, even on one structure.", "HSE06 often makes so wide a gap too narrow, by a few tenths of an eV or, in the widest, by over 2 eV, so levels may lie further from one edge or both than is given, and one just inside the true gap may be missed."]}, "run_times": {"this_property": ["Our DFT code, r²SCAN single point (57 atoms, 16 k-points): 16 s on 16 vCPUs (AMD EPYC).", "Our DFT code, HSE06 single point (57 atoms, 2×2×2 k-mesh): 3.5 min on 32 vCPUs (AMD EPYC).", "Our DFT code, r²SCAN single point with band energies (57 atoms, 3×3×3 k-mesh, bands at 4 k-points): 28 s on 16 vCPUs (AMD EPYC).", "Our DFT code, r²SCAN DFPT Γ-point phonons, permittivity and Born charges with their ground state (57 atoms, 16 k-points, further k-points of its own for the field's response): 6.4 min on 16 vCPUs (AMD EPYC).", "pydefect, finite-size charge corrections, 19 runs: 1 to 4 s each on 4 vCPUs (AMD EPYC), summing to 40 s.", "Its runs, timed or not, include those on the perfect crystal, and the semilocal search for the defect's structures."]}}